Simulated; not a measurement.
{"formula": "PbCrO4", "space_group": "P2_1/c", "property": "the elastic constants, and the bulk, shear and Young's moduli, in a hybrid", "method": {"name": "small strains in a hybrid, starting from the crystal as relaxed in PBE0", "program": "dft", "run_in": "PBE0", "as_run": ["The DFT code strained the relaxed crystal in PBE0. Its stresses are corrected for a coarse k-mesh by runs of r²SCAN."], "by_quantity": ["bulk modulus: PBE0, Hill's mean"], "in_general": "The crystal is strained slightly along each independent direction, in the hybrid that relaxed it and its own magnetic order. Each cell's atoms are relaxed on a coarse k-mesh, and r²SCAN's change of stress on a fine one corrects for that, except in a magnetic or correlated insulator, or where a strain nearly closes r²SCAN's gap. The moduli are Hill's means at 0 K. The DFT code relaxes the crystal and each strained cell's atoms, and gives the stresses. Our own scripts combine them and fit the constants."}, "notes": ["The DFT code strained the relaxed crystal in PBE0. Its stresses are corrected for a coarse k-mesh by runs of r²SCAN."], "caution": "Some of these results are doubtful; see the notes after them.", "structure": {"cell": {"a": 6.838, "b": 7.502, "c": 8.823, "beta": 126.57}, "sites": [["Pb", "4e", 0.1923, 0.1318, 0.2924], ["Cr", "4e", 0.318, 0.6627, 0.2022], ["O", "4e", 0.1484, 0.6596, 0.6313], ["O", "4e", 0.1879, 0.5101, 0.2438], ["O", "4e", 0.3517, 0.5968, 0.04], ["O", "4e", 0.4102, 0.2059, 0.1138]], "relaxed_in": "PBE0", "starting_structure": "a measured one from the Crystallography Open Database"}, "values": {"bulk_modulus_in_GPa": 33, "shear_modulus_in_GPa": 16, "Young's_modulus_in_GPa": 42}, "notes_on_the_results": {"notes": ["Elastic constants in GPa (atoms relaxed under strains of about 1%, x along a and y in the plane of a and b): C₁₁ = 83.3, C₁₂ = 10.3, C₁₃ = 21.3, C₂₂ = 60.6, C₂₃ = 29.0, C₃₃ = 36.9, C₄₄ = 24.2, C₅₅ = 14.6, C₆₆ = 16.1, C₁₅ = 1.2, C₂₅ = −7.1, C₃₅ = −1.8, C₄₆ = −7.1.", "A polycrystal, by Hill's mean: bulk modulus 32.5 GPa, shear modulus 16.5 GPa, Young's modulus 42.3 GPa, Poisson's ratio 0.28. The crystal is so anisotropic that the mean is only a rough guide, since Reuss's and Voigt's bounds put the shear modulus between 14.0 and 19.0 GPa.", "Held at the hybrid's lattice and not its own, and with its atoms relaxed, r²SCAN gives a bulk modulus of 34.7 GPa and a shear modulus of 17.9 GPa."]}, "run_times": {"this_calculation": ["r²SCAN relaxation in a fixed cell for the elastic constants, 9 runs (24 atoms, 60 k-points): from 24 s (7 steps) to 48 s (6 steps) on 16 vCPUs, summing to 5.0 min.", "PBE0 relaxation in a fixed cell for the elastic constants, 8 runs (24 atoms, 20 k-points): from 37 s to 2.6 min (both of those: 4 steps) on 16 vCPUs, summing to 10 min.", "r²SCAN single point for the elastic constants, 12 runs (24 atoms): from 15 s (20 k-points) to 58 s (60 k-points) on 4 vCPUs (Intel Xeon), summing to 7.6 min.", "r²SCAN single point for the elastic constants, 4 runs (24 atoms, 60 k-points): 7 to 32 s each on 16 vCPUs, summing to 59 s.", "Together these used 4.8 vCPU-hours."]}}